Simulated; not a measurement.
{"property": "hyperfine couplings of a paramagnetic defect, as ESR and ENDOR would see them", "host": "rutile SnO₂", "formula": "SnO2", "defect": "Zn on a site of Sn", "symbol": "Zn_Sn", "charge": 0, "spin_S": "1", "method": "Every coupling is calculated by DFT, and not measured, in the plane-wave PAW program VASP 6.6.1 (a patched build), with the tensors as in Szász, Hornos, Marsman and Gali (Phys. Rev. B 88, 075202). Each is under its method's name: the screened hybrid HSE06; DD-PBE0, an unscreened hybrid with a share of 1/ε∞ = 0.243 of exact exchange (with ε∞ from r²SCAN in our DFT code); the meta-GGA r²SCAN; or the GGA PBEsol. With less exact exchange a trapped carrier tends to spread further. The cell has 120 sites, on r²SCAN's lattice from our DFT code, with the Γ point alone, a cutoff of 400 eV and the PAW files O, Sn_d_GW and Zn_GW. The starting structure and the spin came from an earlier search over sites, shapes and spins, in r²SCAN and HSE06 in our DFT code. HSE06 relaxed it at that spin, aiming at forces under 0.05 eV/Å. Each method was then made self-consistent at that one structure and spin, from HSE06's orbitals. The contact term includes VASP's perturbative term for the core's polarisation at O, which VASP finds with a GGA's potential in every method. It leaves out the frozen core's polarisation at Sn and Zn. No zero-field splitting is given, since this method can't give one for spins on heavier atoms or on separate anions. The calculation is scalar-relativistic, with no spin–orbit coupling, and so has no g shift and no orbital term. It has no vibrations either. Nuclear spins, moments and abundances are from EasySpin's table, after Stone (IAEA INDC(NDS)-0658 and 0650). For Zn the quadrupole moment is from Stone's later table (INDC(NDS)-0833).", "lab_check": "For nuclei other than transition-metal guests' own, the method passed its check against 73 measured couplings of 45 centres: HSE06's median error in a coupling's size was 7%, with 65 within 30%. DD-PBE0's was 7%, r²SCAN's 10% and PBEsol's 19%. HSE06's median error in 16 measured quadrupole couplings' sizes was 8%, and 58 of 71 centres had the point group of their source's model. Signs weren't checked, and many of the measured values were read from abstracts or from others' tables. Another 8 measured centres have no finished calculation.", "known_error": "In tests in HSE06 on a few centres, the largest coupling of the atom with the most spin changed by up to 7% in a cell twice as large (5 centres, in SiC, AlN, Si₃N₄ and HfO₂), by up to 3% with a higher cutoff and finer grids (9 centres), and by under 1% when relaxed further (10). In the first two of those tests, weaker couplings changed by up to 11% and 6%. All of those were at the Γ point. For five more centres in smaller cells of InGaZnO₄, In₂O₃ and ZnO, three of them at a mean-value point, the higher cutoff and finer grids changed none by over 4%. In narrower gaps the spin reaches further, and the errors are larger: for Se⁺ in Si, in PBEsol, 512 sites on a mesh changed the nearest Si's coupling by about 20%, and a weaker one by over a factor of two. Each PAW file was tested on a few small radicals or free ions, against all-electron X2C in PySCF in the same functional, with the coupling's operator by our own code. Each isotope below has VASP's error in a for the worst test with s-like spin, and for the worst with pure p or d spin, whose a comes from polarisation alone, where there was such a test. Those errors are percentages of the all-electron HSE06 value, and a positive one lies on the side away from zero. With p or d spin, much of r²SCAN's and PBEsol's difference from HSE06 in a is this error in the core's treatment, so b and the atoms' spins compare the functionals more fairly. The field gradients weren't tested in that way. Quadrupole couplings of B, Zn, Ga, Ge and In may be somewhat off. Searching 61 defects again, with three times the random moves, found a lower state at 7 of their 183 stable charges (4%).", "definitions": "Couplings are for H = S·A·I, with the state's whole spin S, and include the sign of the isotope's magnetic moment. The isotropic part a is the contact term. The axial part b is half of the dipolar principal value of largest size, so an axial tensor has a + 2b along its axis and a − b across it. At g = 2, 28.0 MHz splits a line by 1 mT. Vzz is the electric field gradient's principal value of largest size, and η is |Vxx − Vyy|/|Vzz|. In the methods other than HSE06, b and Vzz are from the principal values whose axes lie nearest to HSE06's. An atom's spin is the net spin, in electrons, of all the space that is nearer to it than to any other atom, so a vacancy's is shared among its neighbours. The parts by angular momentum are those within its PAW sphere, which misses much of a diffuse orbital and can take in some of a neighbour's. Places are in Å from the defect's middle. They and the axes are in the Cartesian frame of the primitive cell below. A small v is a vacancy.", "notes": ["The search met a lower state, at this charge or another, in which the host had rearranged further or another defect had formed. That state wasn't taken as a start.", "In PBEsol the electrons didn't converge, or VASP stopped with an error, so no values are given there."], "structure_in_HSE06": {"in_words": "One Zn lies 0.32 Å from a 6-fold site of Sn, with 6 O at 1.98 to 2.32 Å.", "atoms_as_element_x_y_z_spin": ["Zn 0.00 0.00 0.00 -0.01", "O 0.74 -0.74 1.68 0.00", "O 0.74 -0.74 -1.68 0.00", "O -1.69 -1.22 0.00 0.03", "O 1.20 1.71 0.00 0.03", "O -1.17 1.17 1.63 0.92", "O -1.17 1.17 -1.64 0.92"]}, "spin_on_all_atoms_by_element": {"HSE06": {"O": 2.04, "Sn": -0.03, "Zn": -0.01}, "DD-PBE0": {"O": 2.04, "Sn": -0.03, "Zn": -0.01}, "r²SCAN": {"O": 2.05, "Sn": -0.04, "Zn": -0.01}}, "isotopes": {"⁶⁷Zn": {"I": "5/2", "γ/2π_MHz/T": 2.669, "Q_barn": 0.122, "natural_abundance_percent": 4.1, "tests_on_radicals": {"with s-like spin": {"all_electron_a_in_HSE06_MHz": 577, "VASP's_error_percent": {"HSE06": -2, "r²SCAN": -1, "PBEsol": 0}}, "VASP's_error_in_b_in_HSE06_percent": 3}}, "¹⁷O": {"I": "5/2", "γ/2π_MHz/T": -5.774, "Q_barn": -0.0256, "natural_abundance_percent": 0.038, "tests_on_radicals": {"with s-like spin": {"all_electron_a_in_HSE06_MHz": -275, "VASP's_error_percent": {"HSE06": 3, "r²SCAN": 15, "PBEsol": 6}}, "with pure p spin": {"all_electron_a_in_HSE06_MHz": -58.8, "VASP's_error_percent": {"HSE06": 5, "r²SCAN": 69, "PBEsol": 19}}, "VASP's_error_in_b_in_HSE06_percent": 2}}, "¹¹⁹Sn": {"I": "1/2", "γ/2π_MHz/T": -15.966, "natural_abundance_percent": 8.59, "tests_on_radicals": {"with s-like spin": {"all_electron_a_in_HSE06_MHz": -4108, "VASP's_error_percent": {"HSE06": -2, "r²SCAN": -3, "PBEsol": 4}}, "with pure p spin": {"all_electron_a_in_HSE06_MHz": -1134, "VASP's_error_percent": {"HSE06": -9, "r²SCAN": -22, "PBEsol": 8}}, "VASP's_error_in_b_in_HSE06_percent": 0}}}, "about_the_shells": "No symmetry was imposed on the runs. The approximate point group has those of the crystal's operations that keep the nearby atoms within 0.07 Å (0.2 Å in a flexible network, if its bonds match), and the main spins and their couplings within 15%, in HSE06 or on a mesh if one was run. Spins and tensors are averaged over it, since the supercell and its k-point often have less symmetry than the defect. Where they split like nuclei by more than that, the group found is too low. A shell is the nuclei of one element that lie about as far from the defect's middle and whose principal values match within about 5% of the largest, by symmetry or by chance. Its values are their mean, and its place, neighbours and axis are those of one of them. Only the defect's own atoms, those with the most spin and the most strongly coupled are given, and none that lies nearly as close to the defect's image in the next cell. The values are for one frozen structure, whose spin can be gathered on fewer atoms than ESR finds. A real centre that hops or tunnels between like distortions shows their average, and one on another of the host's sites may differ.", "approximate_point_group": "C2v", "shells": [{"nucleus": "⁶⁷Zn", "count": 1, "role": "the defect's own", "place_Å": "0.00 0.00 0.00", "from_the_nearest_atom_with_the_most_spin_Å": 2.32, "neighbours": "4 O at 1.98 to 2.08 Å", "spin_on_each_atom": {"HSE06": -0.006, "DD-PBE0": -0.006, "r²SCAN": -0.007}, "spin_in_its_sphere_in_HSE06": {"s": -0.002, "p": -0.004}, "isotropic_a_MHz": {"HSE06": -3.97, "DD-PBE0": -3.96, "r²SCAN": -4.38}, "axial_b_MHz": {"HSE06": 0.12, "DD-PBE0": 0.12, "r²SCAN": 0.14}, "principal_values_in_HSE06_MHz": [-4.2, -3.99, -3.73], "quadrupole_coupling_eQVzz/h_MHz": {"HSE06": 15.2, "DD-PBE0": 15.3, "r²SCAN": 14.2}, "η_in_HSE06": 0.36}, {"nucleus": "¹⁷O", "count": 2, "role": "the one with the most spin in HSE06", "place_Å": "-1.17 1.17 1.63", "neighbours": "2 Sn at 2.14 to 2.16 Å and 1 Zn at 2.32 Å", "spin_on_each_atom": {"HSE06": 0.924, "DD-PBE0": 0.922, "r²SCAN": 0.826}, "spin_in_its_sphere_in_HSE06": {"s": 0.013, "p": 0.728}, "isotropic_a_MHz": {"HSE06": -25.3, "DD-PBE0": -25.1, "r²SCAN": -48.7}, "core's_part_of_a_in_HSE06_MHz": 57.6, "axial_b_MHz": {"HSE06": -66.9, "DD-PBE0": -66.9, "r²SCAN": -60.6}, "principal_values_in_HSE06_MHz": [-159, 42.1, 41.0], "axis_of_b_in_HSE06": "0.71 0.71 0.00", "quadrupole_coupling_eQVzz/h_MHz": {"HSE06": -14.1, "DD-PBE0": -14.1, "r²SCAN": -12.1}, "η_in_HSE06": 0.41}, {"nucleus": "¹¹⁹Sn", "count": 2, "place_Å": "-2.68 2.68 1.59", "from_the_nearest_atom_with_the_most_spin_Å": 2.14, "neighbours": "6 O at 2.01 to 2.14 Å", "spin_on_each_atom": {"HSE06": -0.006, "DD-PBE0": -0.006, "r²SCAN": -0.007}, "spin_in_its_sphere_in_HSE06": {"s": -0.004, "p": -0.007, "d": -0.002, "f": 0.001}, "isotropic_a_MHz": {"HSE06": 76.2, "DD-PBE0": 75.9, "r²SCAN": 82.1}, "axial_b_MHz": {"HSE06": 2.85, "DD-PBE0": 2.8, "r²SCAN": 2.74}, "principal_values_in_HSE06_MHz": [81.9, 74.2, 72.4], "axis_of_b_in_HSE06": "0.71 -0.71 0.06"}, {"nucleus": "¹¹⁹Sn", "count": 2, "place_Å": "-0.14 0.14 -3.23", "from_the_nearest_atom_with_the_most_spin_Å": 2.16, "neighbours": "6 O at 1.99 to 2.16 Å", "spin_on_each_atom": {"HSE06": -0.006, "DD-PBE0": -0.006, "r²SCAN": -0.007}, "spin_in_its_sphere_in_HSE06": {"s": -0.003, "p": -0.007, "d": -0.002, "f": 0.001}, "isotropic_a_MHz": {"HSE06": 62.1, "DD-PBE0": 62.1, "r²SCAN": 66.4}, "axial_b_MHz": {"HSE06": 3.18, "DD-PBE0": 3.13, "r²SCAN": 3.13}, "principal_values_in_HSE06_MHz": [68.5, 60.4, 57.5], "axis_of_b_in_HSE06": "-0.57 0.57 0.59"}, {"nucleus": "¹¹⁹Sn", "count": 4, "place_Å": "2.13 2.59 1.57", "from_the_nearest_atom_with_the_most_spin_Å": 3.59, "neighbours": "6 O at 2.03 to 2.08 Å", "spin_on_each_atom": {"HSE06": -0.001, "DD-PBE0": -0.001, "r²SCAN": -0.001}, "isotropic_a_MHz": {"HSE06": 8.97, "DD-PBE0": 8.86, "r²SCAN": 18.2}, "axial_b_MHz": {"HSE06": -0.53, "DD-PBE0": -0.54, "r²SCAN": -0.5}, "principal_values_in_HSE06_MHz": [9.67, 9.33, 7.91], "axis_of_b_in_HSE06": "0.75 0.46 0.47"}, {"nucleus": "¹¹⁹Sn", "count": 2, "place_Å": "2.16 -2.17 -1.61", "from_the_nearest_atom_with_the_most_spin_Å": 4.71, "neighbours": "6 O at 2.01 to 2.08 Å", "spin_on_each_atom": {"HSE06": 0.0, "DD-PBE0": 0.0, "r²SCAN": -0.001}, "isotropic_a_MHz": {"HSE06": 7.12, "DD-PBE0": 7.12, "r²SCAN": 11.0}, "axial_b_MHz": {"HSE06": 0.14, "DD-PBE0": 0.14, "r²SCAN": 0.18}, "principal_values_in_HSE06_MHz": [7.4, 7.04, 6.92], "axis_of_b_in_HSE06": "0.68 -0.68 0.29"}, {"nucleus": "¹¹⁹Sn", "count": 4, "place_Å": "2.14 2.63 -4.79", "from_the_nearest_atom_with_the_most_spin_Å": 4.8, "neighbours": "6 O at 2.05 to 2.08 Å", "spin_on_each_atom": {"HSE06": 0.0, "DD-PBE0": 0.0, "r²SCAN": 0.0}, "isotropic_a_MHz": {"HSE06": 6.23, "DD-PBE0": 6.23, "r²SCAN": 11.1}, "axial_b_MHz": {"HSE06": -0.41, "DD-PBE0": -0.42, "r²SCAN": -0.34}, "principal_values_in_HSE06_MHz": [6.68, 6.61, 5.4], "axis_of_b_in_HSE06": "-0.55 -0.47 0.69"}, {"nucleus": "¹⁷O", "count": 2, "place_Å": "1.20 1.71 0.00", "from_the_nearest_atom_with_the_most_spin_Å": 2.92, "neighbours": "2 Sn at 2.03 Å and 1 Zn at 2.08 Å", "spin_on_each_atom": {"HSE06": 0.028, "DD-PBE0": 0.029, "r²SCAN": 0.056}, "spin_in_its_sphere_in_HSE06": {"s": 0.001, "p": 0.026}, "isotropic_a_MHz": {"HSE06": -2.31, "DD-PBE0": -2.28, "r²SCAN": -3.62}, "core's_part_of_a_in_HSE06_MHz": 2.12, "axial_b_MHz": {"HSE06": -1.93, "DD-PBE0": -1.96, "r²SCAN": -3.82}, "principal_values_in_HSE06_MHz": [-6.18, -1.28, 0.52], "axis_of_b_in_HSE06": "1.00 -0.08 0.00", "quadrupole_coupling_eQVzz/h_MHz": {"HSE06": 6.13, "DD-PBE0": 6.12, "r²SCAN": 5.46}, "η_in_HSE06": 0.36}], "agreement_between_methods": {"about": "Each is against HSE06. The overlap is 1 − Σ|s − s′|/Σ(|s| + |s′|) over all atoms, and is 1 where their spins are the same. The counts and the mean are over the shells above that have a principal value of 5 MHz or more in HSE06, and the mean is of the changes' sizes, in the principal value whose axis lies nearest to that of HSE06's largest. DD-PBE0 has nearly HSE06's share of exact exchange in this host, so their agreement is little test.", "DD-PBE0": {"overlap_of_the_atoms'_spins": 1.0, "shells_with_the_same_sign_of_a": "7 of 7", "same_strongest_shell": true, "mean_change_in_the_largest_principal_value_percent": 0}, "r²SCAN": {"overlap_of_the_atoms'_spins": 0.9, "shells_with_the_same_sign_of_a": "7 of 7", "same_strongest_shell": true, "mean_change_in_the_largest_principal_value_percent": 46}}, "host_crystal": {"space_group": "P4_2/mnm", "primitive_cell_Å": ["0.0000 0.0000 3.2007", "4.7596 0.0000 0.0000", "0.0000 4.7596 0.0000"], "supercell_matrix": [[-2, 2, -1], [2, -1, -2], [-2, -2, 1]], "nearest_image_Å": 12.4}, "run_times": ["a rough start in PBEsol or PBEsol+U, an HSE06 relaxation, and the couplings in HSE06 and then in the three other methods, in VASP (120 atoms): 8,095 s on 16 vCPUs (Intel Xeon)."]}